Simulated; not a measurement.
{"formula": "CrTiSe3", "space_group": "P2_1/m", "property": "band gap", "method": {"name": "HSE06, without phonons or spin–orbit coupling", "program": "dft", "known_error": "In our tests on 44 magnetic insulators of 3d metals, HSE06 missed the measured gap, mostly an edge of absorption, by 0.7 eV on average, and was usually too wide."}, "notes": ["The least direct gap is taken within one spin.", "HSE06's band edges were sought on its k-mesh, at points where the ground state's bands lie at or near their edges, and where its own levels pointed to a narrower gap. So a place that symmetry doesn't fix is usually taken from those bands, and is only rough.", "HSE06 can open a false gap in a magnetic chalcogenide, pnictide or intermetallic compound of V, Cr, Fe, Co or Ni that is really a metal, or make a real gap far too wide: in one of our tests three times the measured one.", "Coordinates of k are in the reciprocal axes of the conventional cell.", "The remaining notes are on the crystal's structure and ground state.", "r²SCAN can give a metal moments that are too large, or that the real one lacks, and can choose the wrong order."], "caution": "Some of these results are doubtful; see the notes after them.", "structure": {"cell": {"a": 6.501, "b": 3.639, "c": 9.076, "beta": 104.04}, "sites": [["Cr", "2e", 0.23, 0.25, 0.4864], ["Ti", "2e", 0.373, 0.25, 0.854], ["Se", "2e", 0.5344, 0.25, 0.3424], ["Se", "2e", 0.7529, 0.25, 0.9973], ["Se", "2e", 0.9861, 0.25, 0.6646]], "relaxed_in": "r²SCAN", "starting_structure": "a guess, made by putting other elements into another crystal's structure, and relaxing or resizing it with learned potentials"}, "values": {"band_gap_eV": 0.47, "gap_type": "indirect", "valence_top_at": "zone-boundary point k = (0.5, 0, 0)", "conduction_bottom_at": "zone-boundary point k = (0.5, 0, −0.5)", "least_direct_gap_eV": 0.61, "least_direct_gap_at": "near k = (0.5, 0, −0.17)"}, "ground_state": {"method": "r²SCAN", "program": "dft", "energy_above_hull_meV_per_atom": 3, "band_gap_eV": 0.0, "magnetic_order": "ferromagnetic"}, "notes_on_the_results": {"notes": ["Both edges belong to the majority spin.", "HSE06's state is the lower of two that were found with the d or f orbitals filled differently, by 8 meV per atom.", "The remaining notes are on the crystal's structure and ground state.", "The ground state's bands, in r²SCAN, touch or overlap only slightly, and that functional can close a real gap."]}, "run_times": {"this_property": ["HSE06 single point with band energies, 5 runs (10 atoms, 80 k-points, spin-polarised): from 91 s (bands at 11 k-points) to 4.0 min (bands at 15 k-points) on 16 vCPUs (AMD EPYC), summing to 14 min.", "PBEsol+U single point, 6 runs (10 atoms, 12 k-points, spin-polarised): 9 to 18 s each on 4 vCPUs (AMD EPYC), summing to 73 s.", "PBEsol+U search for the lowest filling of the orbitals (10 atoms, 12 k-points, spin-polarised, light settings): 2.9 min on 4 vCPUs (AMD EPYC).", "Together these used 4.0 vCPU-hours."]}}